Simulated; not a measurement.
{"formula": "Li6CuB4O10", "space_group": "P-1", "property": "refractive index and optical absorption", "method": {"name": "r²SCAN by independent particles, moved to HSE06's gap, without excitons, local fields, phonons or spin–orbit coupling", "program": "dft", "known_error": "We have no test on magnets, and in our tests on 54 other crystals with direct gaps over 1.2 eV, it missed the refractive index measured below the gap by 3% on average."}, "notes": ["The onsets share the error of HSE06's gap. In our tests on nine magnetic oxides of copper, HSE06's gap was always wider than the measured one, by 1.4 eV on average.", "Coordinates of k are in the reciprocal axes of the conventional cell.", "The remaining notes are on the crystal's structure and ground state.", "r²SCAN can choose the wrong magnetic order, or give one to a crystal that really has none."], "caution": "Some of these results are doubtful; see the notes after them.", "values": {"refractive_index_at_long_wavelengths": 1.59, "electronic_permittivity": 2.53, "refractive_index_at_589_nm": 1.6, "refractive_index_at_589_nm_by_polarisation": {"at 43° from c": 1.51, "at 51° from b": 1.63, "at 35° from a": 1.66}, "birefringence_at_long_wavelengths": 0.139, "birefringence_at_589_nm": 0.149, "abbe_number": 58, "onset_of_direct_absorption_at_1_per_μm_eV": 5.3, "onset_above_band_gap_eV": 1.33, "onset_of_direct_absorption_at_10_per_μm_eV": 5.74, "direct_absorption_at_589_nm_per_μm": 0, "efficiency_of_an_ideal_solar_cell_0.5_μm_thick_by_direct_absorption_percent": 0.0}, "structure": {"cell": {"a": 4.818, "b": 9.211, "c": 13.871, "alpha": 104.11, "beta": 96.32, "gamma": 94.51}, "sites": [["Li", "2i", 0.0462, 0.8043, 0.815], ["Li", "2i", 0.0648, 0.3784, 0.0323], ["Li", "2i", 0.0889, 0.0807, 0.8111], ["Li", "2i", 0.2116, 0.9398, 0.6318], ["Li", "2i", 0.3298, 0.1412, 0.4877], ["Li", "2i", 0.3685, 0.4326, 0.9135], ["Li", "2i", 0.3815, 0.1727, 0.3119], ["Li", "2i", 0.4419, 0.5715, 0.6041], ["Li", "2i", 0.4921, 0.4044, 0.197], ["Cu", "1a", 0, 0, 0], ["Cu", "2i", 0.2993, 0.3165, 0.6697], ["B", "2i", 0.0807, 0.4514, 0.3322], ["B", "2i", 0.1749, 0.6851, 0.4804], ["B", "2i", 0.2019, 0.6583, 0.1833], ["B", "2i", 0.2755, 0.894, 0.3313], ["B", "2i", 0.4129, 0.7744, 0.995], ["B", "2i", 0.4602, 0.9989, 0.1477], ["O", "2i", 0.0278, 0.5881, 0.0999], ["O", "2i", 0.057, 0.2541, 0.5463], ["O", "2i", 0.1159, 0.7848, 0.249], ["O", "2i", 0.1616, 0.8062, 0.9531], ["O", "2i", 0.1626, 0.0246, 0.3574], ["O", "2i", 0.1876, 0.5255, 0.6963], ["O", "2i", 0.1903, 0.0324, 0.1335], ["O", "2i", 0.22, 0.3415, 0.2812], ["O", "2i", 0.2387, 0.5442, 0.422], ["O", "2i", 0.3515, 0.9255, 0.773], ["O", "2i", 0.3613, 0.7505, 0.563], ["O", "2i", 0.4395, 0.1232, 0.9178], ["O", "2i", 0.4601, 0.615, 0.206], ["O", "2i", 0.4683, 0.1284, 0.6256], ["O", "2i", 0.4713, 0.3535, 0.0423]], "relaxed_in": "r²SCAN", "starting_structure": "a calculated one from the Materials Project"}, "ground_state": {"method": "r²SCAN", "program": "dft", "energy_above_hull_meV_per_atom": 13, "magnetic_order": "ferromagnetic", "kind_of_order_is_decided_in_this_method": false}, "notes_on_the_results": {"notes": ["Every transition is moved up by 2.44 eV, which makes the least direct gap 4.79 eV, as in HSE06. The band gap in HSE06 is 3.97 eV, and without a phonon or the flip of a spin nothing is absorbed between the two.", "The transition across r²SCAN's least direct gap, at the zone-boundary point k = (0.5, −0.5, 0), is forbidden or nearly so: its Kane energy 2|p|²/m is under 0.01 eV. No transition at that point up to 3.0 eV higher has a mean Kane energy of 1 eV.", "Direct absorption that is under 1 per μm, but can still matter in a thick piece, begins at the least direct gap of 4.79 eV.", "Some polarisation reaches 1 per μm at 5.12 eV, and at 8.29 eV all of them do, a spread of 3.18 eV. The first polarisation lies nearly perpendicular to the bc plane and the last at 38° from c, 90° apart. In between, the strongest absorption falls back to 0.59 per μm, at 5.25 eV.", "Up to 12 eV, the mean ε₂, smoothed by 0.1 eV, has peaks of 1.4 at 5.9 eV, 0.37 at 8.2 eV and 3.5 at 11.4 eV.", "The shift exceeds the gap that it corrects, so the strength of the absorption near the edge is uncertain. Where that absorption is strong, the index is uncertain too, even at long wavelengths. In a magnet one shift for all transitions is crude, and those within an ion's own shell, which colour many such crystals, are missing. Local fields, which are strong in a molecule or a molecular ion, would lower the index most along its bonds, and can halve the birefringence.", "The remaining notes are on the crystal's structure and ground state.", "The magnetic order is undecided, since the lowest states are too close to rank with confidence.", "Without a U, the gap in r²SCAN of a compound with moments on an open d shell can be several times too narrow."]}, "run_times": {"this_property": ["HSE06 single point with band energies (63 atoms, 20 k-points, bands at 6 k-points, spin-polarised): 77 s on 32 vCPUs (AMD EPYC).", "r²SCAN single point with independent-particle optics (63 atoms, 96 k-points, 312 bands, k·p interpolation between the k-points, spin-polarised): 4.0 min on 16 vCPUs (AMD EPYC).", "r²SCAN single point with independent-particle optics (63 atoms, 96 k-points, 1 k-point for the optics, 81 empty bands, spin-polarised): 4.6 min on 16 vCPUs (AMD EPYC).", "Together these used 3.0 vCPU-hours."]}}